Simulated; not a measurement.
{"formula": "Ti2FeSi2", "space_group": "C2/m", "property": "surface energy and work function", "of": {"face": "(0 0 1)", "termination": "Ti, with Si at 0.20 Å beneath it as cut"}, "method": {"name": "r²SCAN on a slab", "program": "dft", "known_error": "In our r²SCAN tests on four faces of Fe and Ni, work functions were 0.25 to 1.0 eV too low, and Fe's mean surface energy matched measurement; other magnets' are untested."}, "notes": ["The slab was started in the crystal's magnetic order, and no other was tried at the face.", "The surface stress is rough: in our test on one face of a metal, it went from 0.8 to 1.9 N/m with the mesh and the thickness.", "The moments are sizes, for each element's outermost atoms, however deep those lie. Each is within a sphere whose radius is about 0.4 of its atom's shortest bond, so a change in that bond at the face changes the value by that alone.", "The cut breaks 28.4 Ti–Ti (2.99 to 3.39 Å), 22.7 Ti–Si (2.62 Å) and 5.7 Si–Si (2.40 Å) bonds per nm², for the two new faces together.", "The slab is bare and stoichiometric. A learned potential (PET-OMat) chose its cut and starting positions, from which r²SCAN relaxed it. A reconstruction may have been missed, and no other thickness was tried.", "The remaining notes are on the crystal's structure and ground state.", "r²SCAN puts the magnetic metals Cr, Fe and Co too low in energy beside many of their compounds, so one that has been made can seem unstable, most of all where that element is among its competing phases.", "r²SCAN can give a metal moments that are too large, or that the real one lacks, and can choose the wrong order."], "values": {"surface_energy_J_per_m2": 2.25, "work_function_eV": 3.87, "tensile_surface_stress_averaged_over_directions_N_per_m": 1.2, "outer_atoms_move_out_from_slab_middle_A": {"Ti": -0.17}, "moment_within_spheres_of_topmost_atoms_μB": {"Fe": 1.25}, "their_moment_within_spheres_in_the_crystal_μB": {"Fe": 1.06}}, "structure": {"cell": {"a": 9.352, "b": 3.768, "c": 8.957, "beta": 117.84}, "sites": [["Ti", "4i", 0.0073, 0, 0.3308], ["Ti", "4i", 0.1804, 0, 0.0972], ["Fe", "4i", 0.282, 0, 0.6273], ["Si", "4i", 0.3553, 0, 0.4191], ["Si", "4i", 0.4783, 0, 0.1222]], "relaxed_in": "r²SCAN", "starting_structure": "a calculated one from the Alexandria database", "slab": {"atoms": 20, "thickness_A": 15.8, "surface_cell": {"a": 3.77, "b": 5.04, "gamma": 68.1}}}, "ground_state": {"method": "r²SCAN", "program": "dft", "energy_above_hull_meV_per_atom": 60, "magnetic_order": "antiferromagnetic"}, "run_times": {"this_property": ["The learned potential PET-OMat, first guess at the structure, which DFT may not use (20 atoms): 12 s on 4 vCPUs (AMD EPYC).", "The learned potential PET-OMat, screening and relaxations of candidate slabs, 5 runs: from 12 s (at most 96 atoms) to 2.4 min (at most 96 atoms, 10 faces) on 16 vCPUs, summing to 6.0 min.", "r²SCAN relaxation in a fixed cell, 3 runs (spin-polarised, cell with vacuum): from 39 s (20 atoms, 100 k-points, 5 steps) to 10 min (120 atoms, 12 k-points, 6 steps) on 16 vCPUs, summing to 12 min.", "r²SCAN single point, 6 runs (spin-polarised): from 75 s (20 atoms, 1,125 k-points) to 14 min (20 atoms, 840 k-points) on 16 vCPUs, summing to 27 min.", "Together these used 12 vCPU-hours.", "These runs were for 3 cuts of its faces together."]}}